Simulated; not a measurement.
{"formula": "Ge5Te6", "space_group": "C2/m", "property": "electric field gradients and quadrupole couplings", "method": {"name": "r²SCAN+rVV10", "program": "dft", "known_error": "In our tests on 74 crystals, 83 quadrupole couplings of various elements lay typically 10% from the measured ones, and within 25% four times in five, though small ones can be far off."}, "notes": ["The gradients are for atoms at rest. Vzz is the tensor's principal value of largest size. A coupling is the size of eQVzz/h, for the isotope's tabulated quadrupole moment Q (Stone, IAEA, INDC(NDS)-0833, 2021). A site's number counts its element's sites in the structure's order.", "Spin–orbit coupling is left out, which can move the gradients at and beside Te. In our tests it moved some heavy elements' by next to nothing, and Bi's in Bi₂Se₃ by over half."], "caution": "Some of these results are doubtful; see the notes after them.", "values": {"sites": {"Ge1": {"Vzz_1e21_V_per_m2": -1.72, "asymmetry": 0.59, "Vzz_axis": "towards a neighbouring Te", "isotope": "73Ge", "quadrupole_coupling_size_MHz": 8.16, "highest_NQR_line_MHz": 1.32}, "Ge2": {"Vzz_1e21_V_per_m2": 1.23, "asymmetry": 0.41, "Vzz_axis": "towards a neighbouring Te", "isotope": "73Ge", "quadrupole_coupling_size_MHz": 5.83, "highest_NQR_line_MHz": 0.959}, "Ge3": {"Vzz_1e21_V_per_m2": 0.93, "asymmetry": 0.93, "Vzz_axis": "at 73° to its shortest bond (to Te)", "isotope": "73Ge", "quadrupole_coupling_size_MHz": 4.4, "highest_NQR_line_MHz": 0.68}, "Te1": {"Vzz_1e21_V_per_m2": -11.7, "asymmetry": 0.02}, "Te2": {"Vzz_1e21_V_per_m2": -9.48, "asymmetry": 0.66}}}, "structure": {"cell": {"a": 7.098, "b": 12.471, "c": 7.109, "beta": 109.92}, "sites": [["Ge", "2a", 0, 0, 0], ["Ge", "4g", 0, 0.3165, 0], ["Ge", "4h", 0, 0.1579, 0.5], ["Te", "4i", 0.2521, 0, 0.7526], ["Te", "8j", 0.2445, 0.3352, 0.7449]], "relaxed_in": "r²SCAN+rVV10", "starting_structure": "a calculated one from the Alexandria database"}, "ground_state": {"method": "r²SCAN+rVV10", "program": "dft", "energy_above_hull_meV_per_atom": 53, "magnetic_order": "none"}, "notes_on_the_results": {"notes": ["At Ge1, a coarser mesh of k-points changes the gradient by 6%.", "At Ge2, a coarser mesh of k-points changes the gradient by 7%.", "At Ge3, a coarser mesh of k-points changes the gradient by 6%.", "By Löwdin's projections, Ge1's p orbital along the axis of Vzz holds 0.78 electrons, and the two across it 0.76 each on average; Ge2's p orbital along the axis of Vzz holds 0.76 electrons, and the two across it 0.77 each on average; Ge3's p orbital along the axis of Vzz holds 0.76 electrons, and the two across it 0.77 each on average. These counts move charge from anions to cations, so they compare only between sites with like neighbours, and to about 0.03 electron. In our tests an imbalance of under 0.2 electron followed the gradient poorly.", "At Te1 and Te2, a coarser mesh of k-points may change the gradient by up to a quarter, or by 0.04 × 10²¹ V/m² where it is small.", "Where the asymmetry is near 1, Vzz's sign and axis say little."]}, "run_times": {"this_property": ["r²SCAN+rVV10 single point with electric field gradients, 2 runs (11 atoms): 14 s (288 k-points) and 28 s (9×9×9 k-mesh) on 16 vCPUs (AMD EPYC).", "r²SCAN+rVV10 single point (11 atoms, 288 k-points): 19 s on 16 vCPUs (AMD EPYC).", "Together these used 16 vCPU-minutes."]}}